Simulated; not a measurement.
{"formula": "KLiNp2Te4", "space_group": "Cmcm", "property": "Mössbauer parameters", "of": {"nucleus": "237Np"}, "method": {"name": "r²SCAN+rVV10", "program": "dft", "known_error": "In our tests its isomer shifts missed 6 measured ones by 6 mm/s on average, of a range of 92."}, "notes": ["The parameters are for atoms at rest. They are calculated with harder PAW data than usual. Velocities are for the γ ray of 59.54 keV. The coupling is eQVzz, for the ground level's tabulated quadrupole moment Q of +3886 mb (Stone, IAEA, INDC(NDS)-0833, 2021).", "The isomer shift is against NpAl₂, from the density at the nucleus by a straight line that is fitted to the measured shifts of 6 sites. So few sites, of which only one is in a metal, make the known error itself unsure. The one of Np(VI) was missed by 16 mm/s when it was left out of the fit. We haven't compared this nucleus's calculated couplings with measured ones.", "Spin–orbit coupling is left out, which can move the gradients at and beside Np and Te. In our tests it moved some heavy elements' by next to nothing, and Bi's in Bi₂Se₃ by over half.", "The gradients are those of the magnetic state, whose order, uneven filling of the orbitals or slight distortion can give a site a gradient or an asymmetry that the structure's symmetry forbids.", "The remaining notes are on the crystal's structure and ground state.", "A partly filled 5f shell has several states in r²SCAN, and a calculation can end in one that is up to 0.1 eV per atom above the lowest, with another gap and another ranking of the magnetic orders.", "The ground state's moments on neptunium are the spins alone, without the orbital moments that spin–orbit coupling brings. The real moments on neptunium, and their order, may be quite different, or they may vanish.", "Spin–orbit coupling, which is left out, splits the 5f bands of neptunium, and may change the band gap markedly.", "r²SCAN+rVV10 can choose the wrong magnetic order, or give one to a crystal that really has none."], "caution": "The crystal's structure or ground state is in some doubt; see the notes after the results.", "values": {"sites": {"Np": {"isomer_shift_mm_per_s": 25, "quadrupole_coupling_mm_per_s": null}}}, "structure": {"cell": {"a": 4.548, "b": 14.996, "c": 15.827}, "sites": [["K", "4c", 0, 0.1131, 0.25], ["Li", "4c", 0, 0.84, 0.25], ["Np", "8f", 0, 0.3663, 0.0632], ["Te", "4a", 0, 0, 0], ["Te", "4c", 0, 0.4383, 0.25], ["Te", "8f", 0, 0.2689, 0.613]], "relaxed_in": "r²SCAN+rVV10", "starting_structure": "a calculated one from the Alexandria database"}, "ground_state": {"method": "r²SCAN+rVV10", "program": "dft", "energy_above_hull_meV_per_atom": 0, "magnetic_order": "ferromagnetic"}, "notes_on_the_results": {"notes": ["At Np the calculation gives a quadrupole coupling eQVzz of +8.79 mm/s, from Vzz = +4.49 at 48° to its shortest bond (to Te) and η = 0.58, with Vzz in 10²¹ V/m².", "No quadrupole coupling is given as a value, since the f shell may be partly filled, and this calculation can't be relied on for which of its orbitals are filled.", "No hyperfine field is given, since at Np it usually comes mostly from the 5f electrons' orbital moment, which needs spin–orbit coupling.", "The remaining notes are on the crystal's structure and ground state.", "The gap depends on the magnetic order: on the k-points of the final runs in r²SCAN+rVV10, an order with opposed spins at +4.8 meV per Np has a gap about 0.6 eV wider than the given order's.", "In r²SCAN+rVV10, a gap as narrow as this crystal's is often half the real one, or less."]}, "run_times": {"this_property": ["r²SCAN+rVV10 single point with electric field gradients (16 atoms, 96 k-points, spin-polarised, 800 eV cutoff): 11 min on 16 vCPUs (Intel Xeon)."]}}